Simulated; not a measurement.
{"formula": "Fr2NbOCl5", "space_group": "I4mm", "property": "spin–orbit splittings at the band edges", "method": {"name": "r²SCAN with spin–orbit coupling", "program": "dft", "known_error": "In our tests on 11 semiconductors with no atom heavier than tellurium, r²SCAN's split-off energies were typically 5% under the measured ones (in Carrier and Wei, arXiv:cond-mat/0403409), while its gaps are usually too narrow, and its spin splittings have had only one test against measurement (Sakano et al., arXiv:1205.3005)."}, "notes": ["The bands, and so the gap, were made self-consistent with spin–orbit coupling, with no atom moved.", "Coordinates of k are in the reciprocal axes of the conventional cell.", "The remaining notes are on the crystal's structure and ground state.", "Nearly all the compounds of Fr from which the hull is built are copies of like elements' compounds, so a missing competing phase is likelier than usual.", "The gap of a halide in r²SCAN+rVV10 is typically 25 to 35% too narrow, by our tests."], "caution": "Some of these results are doubtful; see the notes after them.", "structure": {"cell": {"a": 7.086, "c": 10.805}, "sites": [["Fr", "4b", 0, 0.5, 0], ["Nb", "2a", 0, 0, 0.2305], ["O", "2a", 0, 0, 0.0712], ["Cl", "2a", 0, 0, 0.4763], ["Cl", "8c", 0.2407, 0.2407, 0.251]], "relaxed_in": "r²SCAN+rVV10", "starting_structure": "a guess, made by putting other elements into another crystal's structure, with its cell estimated from like compounds, by learned potentials and a fit to DFT's volumes"}, "values": {"r²SCAN_gap_without_the_coupling_eV": 2.42, "r²SCAN_gap_with_the_coupling_eV": 2.36, "valence_top_at": "Γ", "conduction_bottom_at": "zone-boundary point k = (0, 0, 1)", "valence_spin_splitting_meV": 0, "valence_spin_splitting_coefficient_α_eV_Å": "under 0.05", "conduction_spin_splitting_meV": 0, "conduction_spin_splitting_coefficient_α_eV_Å": "under 0.05"}, "ground_state": {"method": "r²SCAN+rVV10", "program": "dft", "energy_above_hull_meV_per_atom": 0, "magnetic_order": "none"}, "notes_on_the_results": {"notes": ["Without the coupling, the valence edge at Γ has three levels within 239 meV. With it, the second pair of levels there lies 69 meV lower than the first, and the third 328 meV lower. The closest fit to one threefold level has a split-off energy of 176 meV. That doesn't count as a value, since without the coupling another level lies only 115 meV beyond them, and may be among those pairs.", "Without the coupling, the conduction edge isn't a threefold level that lies clear of the other bands, so it gets no split-off energy.", "Spins at the valence edge: the band's two branches lie within 1 meV of each other. Near Γ they have no splitting that is linear in k, or one with a coefficient under 0.05 eV Å. The fit gives about 0.040, which is too small to be resolved here.", "Spins at the conduction edge: the band's two branches lie within 1 meV of each other. Near the zone-boundary point k = (0, 0, 1) they have no splitting that is linear in k, or one with a coefficient under 0.05 eV Å."]}, "run_times": {"this_property": ["r²SCAN single point, 2 runs (9 atoms): 17 s (144 k-points) and 22 s (75 k-points) on 4 vCPUs (Intel Xeon).", "r²SCAN single point with band energies, 2 runs (9 atoms, 75 k-points): 17 s (bands at 20 k-points) and 22 s (bands at 42 k-points) on 4 vCPUs (Intel Xeon).", "r²SCAN+SOC single point with band energies (9 atoms, 75 k-points, with a search for the band edges over many further k-points): 92 s on 16 vCPUs (Intel Xeon).", "Together these used 30 vCPU-minutes."]}}